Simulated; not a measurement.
{"material": "amorphous Hf₀.₇Mg₀.₃O₁.₂₄N₀.₃₁ on SiGe", "family": "amorphous insulators on silicon, germanium and other cubic channels", "design": {"channel": "SiGe", "host": "Hf", "guest": "Mg", "share": 0.3, "nitrogen": 0.2}, "what": "one periodic stack of amorphous Hf₀.₇Mg₀.₃O₁.₂₄N₀.₃₁ and SiGe(001), with two interfaces", "formula": "Hf35Mg15Ge44N18O74Si44", "method": "A stack is periodic, with two abrupt interfaces on SiGe(001), and has no native oxide, interlayer, hydrogen or fixed charge. The insulator has just enough extra anions to take the electrons of the faces' cut bonds. The channel is an unstrained, ordered cell of eight atoms, and not a random alloy. The insulator was melted and quenched between the faces by the learned potential PET-MAD, with every mass set to 25 u, under restraints that keep the channel whole, its back bonds free of anions, the anions apart and the film unpolarised. Then r²SCAN relaxed it for up to about eight steps at one k-point, with the channel's inner planes held, and lined up the two sides by the potentials at their atoms. The insulator's edges are medians over 6 cells of the glass alone, which PET-MAD quenched and r²SCAN relaxed. They are from PBE0 with 1/ε∞ of exact exchange, in one snapshot of PET-MAD's zero-point and 300 K vibrations. The channel's edges are HSE06's at r²SCAN's lattice, with the valence edge raised as spin–orbit coupling raises r²SCAN's. The code is our DFT code, but for the channel's lattice and spin–orbit shift and the glass's ε∞, which are VASP's.", "check_against_measurements": {"summary": "This method failed its check, against internal photoemission from one group on 12 channels and photoemission from seven groups on silicon. Between channels, a change in the insulator's conduction edge over the channel's valence edge was 0.68 eV off (root mean square), where 0.5 was allowed and predicting no change gives 0.70. A change of insulator was 0.69 eV off for electrons, against 0.64, and 0.87 for holes, against 0.92. Without silica, both were about twice as far off as predicting no change. Against internal photoemission, the conduction edges of insulators other than silica lay 0.5 eV too low on silicon, on average, and 0.5 eV too high on germanium. Barriers for holes were 0.7 eV too high on average, and Al₂O₃'s and HfO₂'s on silicon 0.9 to 2.3 eV too high. Nine of the alloy channels weren't compared, SiGe among them. The channel's gap, which the barrier for electrons subtracts, is unchecked, as are the density, the permittivity and the bonds.", "properties": {}}, "caveats": ["The potential feels no long-range field, and it sets where the ions near the interface end up, and so the interface's dipole. Melting eight pairs again in r²SCAN moved their mean barriers by up to 0.7 eV, and the standard errors leave that out.", "A stack has a gap if r²SCAN gives it over 0.3 eV at its one k-point. The others are averaged in, and the mean is unsound if they are the majority.", "By our own rule, a cell is partly crystallised if its cations' strongest Bragg peak is over half a perfect crystal's. Glassy ones have 0.15 to 0.4 of it, and some lie between.", "The hybrid's gaps of these glasses can miss those of real films by about 2 eV either way. Silica's is 9.9 eV against a measured 8.9 (Afanas'ev and Stesmans, 2000)."], "this_stack": {"electron_barrier_ev": 1.938, "hole_barrier_ev": 1.951, "r2scan_gap_at_one_k_point_ev": 0.909}, "mean_of_all_stacks": {"electron_barrier_ev": 1.957, "hole_barrier_ev": 1.932, "percent_with_a_gap": 70.0}, "partly_crystallised": false, "strongest_bragg_peak_of_the_cations": 0.306, "mean_atom_of_the_channel_faces": {"bonds_to_insulator_anions": 1.938, "bonds_to_insulator_cations": 0.0, "bonds_along_the_face": 0.0, "share_with_under_four_bonds": 0.125}, "largest_force_left_ev_angstrom": 0.185, "quench_ps": 13.8, "structure_from_learned_potential": {"lattice_angstrom": [[11.106, 0.0, 0.0], [0.0, 11.106, 0.0], [0.0, 0.0, 30.946]], "sites_fractional": [["Si", 0.9839, 0.9798, 0.4548], ["Ge", 0.2674, 0.2494, 0.4656], ["Si", 0.9913, 0.4598, 0.4519], ["Ge", 0.2649, 0.7762, 0.4509], ["Si", 0.5016, 0.9277, 0.471], ["Ge", 0.7725, 0.2498, 0.4474], ["Si", 0.4838, 0.4721, 0.4544], ["Ge", 0.7739, 0.7572, 0.4452], ["Si", 0.1406, 0.3606, 0.4076], ["Ge", 0.3571, 0.1506, 0.4022], ["Si", 0.1207, 0.8795, 0.4064], ["Ge", 0.3775, 0.6184, 0.4086], ["Si", 0.6227, 0.3721, 0.4071], ["Ge", 0.8902, 0.1171, 0.4034], ["Si", 0.6124, 0.8709, 0.4064], ["Ge", 0.8889, 0.6074, 0.4053], ["Si", 0.0092, 0.2498, 0.36], ["Ge", 0.2459, 0.002, 0.3604], ["Si", 0.0045, 0.7474, 0.3609], ["Ge", 0.246, 0.501, 0.3611], ["Si", 0.5058, 0.2503, 0.3598], ["Ge", 0.7438, 0.9983, 0.3612], ["Si", 0.5, 0.7438, 0.3606], ["Ge", 0.7458, 0.4987, 0.3604], ["Si", 0.1223, 0.125, 0.314], ["Ge", 0.3778, 0.375, 0.314], ["Si", 0.1223, 0.625, 0.314], ["Ge", 0.3778, 0.875, 0.314], ["Si", 0.6223, 0.125, 0.314], ["Ge", 0.8778, 0.375, 0.314], ["Si", 0.6223, 0.625, 0.314], ["Ge", 0.8778, 0.875, 0.314], ["Si", 0.0027, 0.0, 0.2692], ["Ge", 0.2472, 0.25, 0.2692], ["Si", 0.0027, 0.5, 0.2692], ["Ge", 0.2472, 0.75, 0.2692], ["Si", 0.5027, 0.0, 0.2692], ["Ge", 0.7472, 0.25, 0.2692], ["Si", 0.5027, 0.5, 0.2692], ["Ge", 0.7472, 0.75, 0.2692], ["Si", 0.1223, 0.375, 0.2243], ["Ge", 0.3778, 0.125, 0.2243], ["Si", 0.1223, 0.875, 0.2243], ["Ge", 0.3778, 0.625, 0.2243], ["Si", 0.6223, 0.375, 0.2243], ["Ge", 0.8778, 0.125, 0.2243], ["Si", 0.6223, 0.875, 0.2243], ["Ge", 0.8778, 0.625, 0.2243], ["Si", 0.0027, 0.25, 0.1794], ["Ge", 0.2472, 0.0, 0.1794], ["Si", 0.0027, 0.75, 0.1794], ["Ge", 0.2472, 0.5, 0.1794], ["Si", 0.5027, 0.25, 0.1794], ["Ge", 0.7472, 0.0, 0.1794], ["Si", 0.5027, 0.75, 0.1794], ["Ge", 0.7472, 0.5, 0.1794], ["Si", 0.1223, 0.125, 0.1346], ["Ge", 0.3778, 0.375, 0.1346], ["Si", 0.1223, 0.625, 0.1346], ["Ge", 0.3778, 0.875, 0.1346], ["Si", 0.6223, 0.125, 0.1346], ["Ge", 0.8778, 0.375, 0.1346], ["Si", 0.6223, 0.625, 0.1346], ["Ge", 0.8778, 0.875, 0.1346], ["Si", 0.0056, 0.0049, 0.0882], ["Ge", 0.2505, 0.2435, 0.0851], ["Si", 0.9971, 0.5046, 0.0908], ["Ge", 0.2379, 0.7577, 0.0902], ["Si", 0.4986, 0.0101, 0.0884], ["Ge", 0.7444, 0.2523, 0.0853], ["Si", 0.5038, 0.4998, 0.0891], ["Ge", 0.7397, 0.7566, 0.0939], ["Si", 0.1044, 0.3722, 0.0459], ["Ge", 0.3938, 0.1306, 0.0339], ["Si", 0.1311, 0.8905, 0.0412], ["Ge", 0.3754, 0.6359, 0.0497], ["Si", 0.6184, 0.3849, 0.0381], ["Ge", 0.8814, 0.1249, 0.0416], ["Si", 0.6168, 0.8763, 0.0487], ["Ge", 0.8727, 0.6407, 0.0511], ["Si", 0.9833, 0.2638, 0.9946], ["Ge", 0.2945, 0.9699, 0.9881], ["Si", 0.9803, 0.778, 0.0067], ["Ge", 0.2624, 0.4817, 0.0143], ["Si", 0.4867, 0.2925, 0.9848], ["Ge", 0.7563, 0.9795, 0.0016], ["Si", 0.4897, 0.7627, 0.0035], ["Ge", 0.7195, 0.5569, 0.003], ["O", 0.6571, 0.7542, 0.8021], ["N", 0.075, 0.4609, 0.7233], ["O", 0.8135, 0.0879, 0.6773], ["O", 0.7657, 0.0504, 0.8737], ["O", 0.5701, 0.2824, 0.5507], ["Mg", 0.6234, 0.6575, 0.9187], ["N", 0.4838, 0.7158, 0.8783], ["O", 0.8882, 0.3484, 0.9691], ["O", 0.7488, 0.2848, 0.8829], ["O", 0.9731, 0.3738, 0.6428], ["N", 0.2573, 0.0102, 0.9321], ["Hf", 0.9322, 0.5236, 0.686], ["Hf", 0.7192, 0.0633, 0.7347], ["O", 0.1362, 0.1227, 0.628], ["O", 0.9419, 0.9254, 0.5993], ["Mg", 0.3757, 0.6042, 0.5993], ["O", 0.3541, 0.5484, 0.6622], ["Hf", 0.5806, 0.3524, 0.8655], ["O", 0.9659, 0.4632, 0.8013], ["Mg", 0.4029, 0.3658, 0.5456], ["N", 0.5156, 0.285, 0.9298], ["N", 0.3594, 0.384, 0.9843], ["O", 0.8997, 0.3508, 0.4687], ["N", 0.5125, 0.2197, 0.8295], ["Mg", 0.3169, 0.1066, 0.6142], ["Hf", 0.8835, 0.7168, 0.9217], ["O", 0.0754, 0.1934, 0.9626], ["Hf", 0.2202, 0.2474, 0.7328], ["N", 0.2402, 0.6683, 0.7295], ["O", 0.0049, 0.0042, 0.5088], ["O", 0.0401, 0.6454, 0.6517], ["O", 0.0551, 0.889, 0.7043], ["Hf", 0.882, 0.1725, 0.8529], ["Hf", 0.6269, 0.1134, 0.5365], ["O", 0.9645, 0.5594, 0.8954], ["O", 0.0464, 0.202, 0.7172], ["O", 0.7547, 0.5787, 0.6758], ["O", 0.6015, 0.4413, 0.8], ["O", 0.8679, 0.909, 0.8085], ["O", 0.3274, 0.5256, 0.5387], ["Mg", 0.547, 0.8398, 0.76], ["Hf", 0.0628, 0.7793, 0.6088], ["N", 0.1107, 0.8252, 0.7896], ["O", 0.3825, 0.931, 0.6572], ["O", 0.1961, 0.735, 0.5025], ["O", 0.581, 0.9777, 0.7102], ["O", 0.5101, 0.4219, 0.7064], ["O", 0.639, 0.2202, 0.734], ["O", 0.1421, 0.2826, 0.7894], ["Hf", 0.4025, 0.5765, 0.7301], ["O", 0.8359, 0.1694, 0.5911], ["Hf", 0.509, 0.9018, 0.6136], ["Hf", 0.1643, 0.5774, 0.5391], ["O", 0.2338, 0.344, 0.6728], ["N", 0.4278, 0.4631, 0.8643], ["O", 0.2287, 0.0491, 0.7146], ["Hf", 0.1526, 0.1436, 0.9084], ["N", 0.6808, 0.8421, 0.6352], ["O", 0.1315, 0.4744, 0.5892], ["Hf", 0.9669, 0.3244, 0.759], ["O", 0.7729, 0.7086, 0.5054], ["Mg", 0.0752, 0.0572, 0.683], ["Hf", 0.0832, 0.5867, 0.7687], ["Hf", 0.4059, 0.3638, 0.6499], ["O", 0.5829, 0.6628, 0.9816], ["O", 0.4016, 0.3648, 0.4767], ["Mg", 0.2778, 0.3657, 0.8193], ["Hf", 0.3325, 0.6206, 0.8555], ["Hf", 0.5089, 0.3065, 0.7664], ["O", 0.4254, 0.6322, 0.7948], ["O", 0.9764, 0.3099, 0.8823], ["O", 0.3147, 0.2854, 0.5952], ["O", 0.5422, 0.703, 0.717], ["O", 0.6795, 0.5202, 0.8767], ["Hf", 0.8825, 0.8636, 0.5291], ["Hf", 0.2187, 0.8507, 0.7378], ["Mg", 0.8598, 0.5784, 0.5397], ["Hf", 0.9403, 0.8315, 0.7532], ["O", 0.8693, 0.85, 0.9786], ["O", 0.0149, 0.8004, 0.8881], ["Hf", 0.308, 0.8477, 0.5461], ["N", 0.8808, 0.8703, 0.4627], ["O", 0.5248, 0.9829, 0.8748], ["Hf", 0.775, 0.9979, 0.6185], ["Hf", 0.8415, 0.4279, 0.9128], ["O", 0.8625, 0.1902, 0.7901], ["Hf", 0.3922, 0.8799, 0.8996], ["O", 0.3854, 0.913, 0.7608], ["O", 0.2417, 0.7748, 0.879], ["O", 0.2929, 0.9863, 0.8463], ["N", 0.7812, 0.576, 0.95], ["N", 0.4586, 0.7552, 0.5745], ["Mg", 0.1304, 0.6755, 0.9163], ["Hf", 0.5857, 0.6101, 0.8278], ["Mg", 0.6809, 0.4195, 0.6963], ["O", 0.394, 0.9952, 0.5708], ["Hf", 0.1223, 0.897, 0.8491], ["O", 0.6897, 0.3418, 0.6406], ["O", 0.1877, 0.5328, 0.8253], ["O", 0.584, 0.84, 0.5006], ["O", 0.7407, 0.781, 0.8914], ["Hf", 0.6585, 0.4121, 0.5851], ["N", 0.4055, 0.8479, 0.9689], ["N", 0.7631, 0.18, 0.5], ["N", 0.3823, 0.1666, 0.7605], ["O", 0.8271, 0.4124, 0.5557], ["O", 0.6065, 0.0581, 0.6022], ["O", 0.4192, 0.1848, 0.6649], ["Mg", 0.8432, 0.2571, 0.6535], ["Hf", 0.8925, 0.2586, 0.5383], ["Mg", 0.0657, 0.0566, 0.5726], ["O", 0.0221, 0.5237, 0.4985], ["O", 0.6138, 0.9921, 0.7928], ["O", 0.0623, 0.2324, 0.5565], ["O", 0.2181, 0.6987, 0.5875], ["N", 0.9322, 0.6599, 0.7396], ["O", 0.7498, 0.9611, 0.55], ["O", 0.2464, 0.5474, 0.9138], ["Hf", 0.4414, 0.0571, 0.8132], ["O", 0.5265, 0.0649, 0.4871], ["Hf", 0.6994, 0.7443, 0.6883], ["O", 0.551, 0.5493, 0.4922], ["Mg", 0.1836, 0.551, 0.6756], ["O", 0.3447, 0.408, 0.7607], ["Mg", 0.053, 0.4499, 0.8548], ["Hf", 0.5894, 0.6844, 0.5324], ["Mg", 0.6236, 0.1098, 0.9085], ["Hf", 0.3428, 0.3937, 0.9166], ["O", 0.9711, 0.7118, 0.5593], ["O", 0.693, 0.5913, 0.5728], ["Hf", 0.4136, 0.0494, 0.7072], ["O", 0.0403, 0.0644, 0.8658], ["O", 0.4858, 0.4587, 0.6001], ["O", 0.2385, 0.2853, 0.8819], ["O", 0.6738, 0.0492, 0.9628], ["Hf", 0.1246, 0.3105, 0.6138], ["O", 0.8406, 0.3744, 0.7149], ["O", 0.7808, 0.874, 0.7248], ["N", 0.3559, 0.8883, 0.4799], ["O", 0.1648, 0.9133, 0.5785], ["Hf", 0.7164, 0.9005, 0.8406], ["O", 0.0358, 0.6973, 0.9677]]}, "structure_after_r2scan": {"lattice_angstrom": [[11.106, 0.0, 0.0], [0.0, 11.106, 0.0], [0.0, 0.0, 30.946]], "sites_fractional": [["Si", 0.9816, 0.9793, 0.4538], ["Ge", 0.2719, 0.2523, 0.4633], ["Si", 0.9935, 0.4584, 0.4528], ["Ge", 0.2662, 0.7734, 0.4522], ["Si", 0.5041, 0.9196, 0.4717], ["Ge", 0.7725, 0.2476, 0.4456], ["Si", 0.4877, 0.4727, 0.4537], ["Ge", 0.7733, 0.759, 0.4466], ["Si", 0.1392, 0.3637, 0.4059], ["Ge", 0.3541, 0.1525, 0.3999], ["Si", 0.1227, 0.8775, 0.4078], ["Ge", 0.3797, 0.6201, 0.4097], ["Si", 0.6252, 0.3726, 0.4071], ["Ge", 0.8907, 0.1178, 0.4022], ["Si", 0.6153, 0.8726, 0.4054], ["Ge", 0.8884, 0.6071, 0.4064], ["Si", 0.009, 0.2505, 0.3591], ["Ge", 0.2452, 0.9989, 0.3601], ["Si", 0.0046, 0.7479, 0.3613], ["Ge", 0.2488, 0.5022, 0.3608], ["Si", 0.5073, 0.2506, 0.3596], ["Ge", 0.7453, 0.998, 0.3601], ["Si", 0.5007, 0.7448, 0.3605], ["Ge", 0.7472, 0.4983, 0.3601], ["Si", 0.1223, 0.125, 0.314], ["Ge", 0.3778, 0.375, 0.314], ["Si", 0.1223, 0.625, 0.314], ["Ge", 0.3778, 0.875, 0.314], ["Si", 0.6223, 0.125, 0.314], ["Ge", 0.8778, 0.375, 0.314], ["Si", 0.6223, 0.625, 0.314], ["Ge", 0.8778, 0.875, 0.314], ["Si", 0.0027, 0.0, 0.2692], ["Ge", 0.2472, 0.25, 0.2692], ["Si", 0.0027, 0.5, 0.2692], ["Ge", 0.2472, 0.75, 0.2692], ["Si", 0.5027, 0.0, 0.2692], ["Ge", 0.7472, 0.25, 0.2692], ["Si", 0.5027, 0.5, 0.2692], ["Ge", 0.7472, 0.75, 0.2692], ["Si", 0.1223, 0.375, 0.2243], ["Ge", 0.3778, 0.125, 0.2243], ["Si", 0.1223, 0.875, 0.2243], ["Ge", 0.3778, 0.625, 0.2243], ["Si", 0.6223, 0.375, 0.2243], ["Ge", 0.8778, 0.125, 0.2243], ["Si", 0.6223, 0.875, 0.2243], ["Ge", 0.8778, 0.625, 0.2243], ["Si", 0.0027, 0.25, 0.1794], ["Ge", 0.2472, 0.0, 0.1794], ["Si", 0.0027, 0.75, 0.1794], ["Ge", 0.2472, 0.5, 0.1794], ["Si", 0.5027, 0.25, 0.1794], ["Ge", 0.7472, 0.0, 0.1794], ["Si", 0.5027, 0.75, 0.1794], ["Ge", 0.7472, 0.5, 0.1794], ["Si", 0.1223, 0.125, 0.1346], ["Ge", 0.3778, 0.375, 0.1346], ["Si", 0.1223, 0.625, 0.1346], ["Ge", 0.3778, 0.875, 0.1346], ["Si", 0.6223, 0.125, 0.1346], ["Ge", 0.8778, 0.375, 0.1346], ["Si", 0.6223, 0.625, 0.1346], ["Ge", 0.8778, 0.875, 0.1346], ["Si", 0.0045, 0.0056, 0.0872], ["Ge", 0.2492, 0.2429, 0.0842], ["Si", 0.9963, 0.5016, 0.0901], ["Ge", 0.2379, 0.7574, 0.0907], ["Si", 0.499, 0.0099, 0.0876], ["Ge", 0.7453, 0.2515, 0.0842], ["Si", 0.5044, 0.4983, 0.0894], ["Ge", 0.7417, 0.755, 0.0931], ["Si", 0.0958, 0.3653, 0.0431], ["Ge", 0.3903, 0.1285, 0.0316], ["Si", 0.1287, 0.8856, 0.0406], ["Ge", 0.3757, 0.6347, 0.0508], ["Si", 0.6155, 0.3833, 0.0363], ["Ge", 0.8788, 0.1213, 0.038], ["Si", 0.6169, 0.8747, 0.0478], ["Ge", 0.874, 0.6376, 0.0493], ["Si", 0.9865, 0.2503, 0.9877], ["Ge", 0.2916, 0.9615, 0.9874], ["Si", 0.9768, 0.7767, 0.0044], ["Ge", 0.2609, 0.4756, 0.0199], ["Si", 0.4733, 0.2978, 0.9832], ["Ge", 0.7539, 0.9714, 0.9982], ["Si", 0.4927, 0.755, 0.0037], ["Ge", 0.7223, 0.5525, 0.0013], ["O", 0.666, 0.7377, 0.7984], ["N", 0.0811, 0.4478, 0.7153], ["O", 0.8168, 0.0789, 0.6743], ["O", 0.7658, 0.0277, 0.867], ["O", 0.5756, 0.2735, 0.5492], ["Mg", 0.629, 0.6505, 0.9173], ["N", 0.4847, 0.7069, 0.8774], ["O", 0.8873, 0.3323, 0.9632], ["O", 0.7299, 0.2609, 0.8824], ["O", 0.9706, 0.3575, 0.6353], ["N", 0.2524, 0.9898, 0.9307], ["Hf", 0.936, 0.5048, 0.6785], ["Hf", 0.7272, 0.0606, 0.7347], ["O", 0.1476, 0.1154, 0.6224], ["O", 0.9448, 0.9232, 0.598], ["Mg", 0.3795, 0.5944, 0.598], ["O", 0.3627, 0.5336, 0.6592], ["Hf", 0.5611, 0.3431, 0.8668], ["O", 0.9665, 0.4587, 0.7914], ["Mg", 0.4103, 0.367, 0.5427], ["N", 0.4967, 0.2925, 0.9284], ["N", 0.3465, 0.3875, 0.9834], ["O", 0.9013, 0.3484, 0.4669], ["N", 0.5018, 0.2129, 0.8271], ["Mg", 0.3255, 0.1121, 0.6091], ["Hf", 0.8944, 0.696, 0.9158], ["O", 0.0767, 0.1838, 0.9541], ["Hf", 0.2242, 0.2405, 0.7301], ["N", 0.2491, 0.6567, 0.7226], ["O", 0.0052, 0.0072, 0.5068], ["O", 0.034, 0.6309, 0.6458], ["O", 0.0754, 0.8678, 0.684], ["Hf", 0.8715, 0.1633, 0.8491], ["Hf", 0.6431, 0.1054, 0.5395], ["O", 0.9398, 0.5455, 0.8858], ["O", 0.0528, 0.1874, 0.7136], ["O", 0.7573, 0.5594, 0.6759], ["O", 0.598, 0.4364, 0.7981], ["O", 0.9154, 0.8863, 0.8066], ["O", 0.3227, 0.5232, 0.5368], ["Mg", 0.5566, 0.8396, 0.7589], ["Hf", 0.0691, 0.7858, 0.614], ["N", 0.1301, 0.8308, 0.7766], ["O", 0.3868, 0.8887, 0.6689], ["O", 0.1985, 0.7262, 0.503], ["O", 0.5884, 0.9747, 0.7094], ["O", 0.5123, 0.4099, 0.7039], ["O", 0.6412, 0.217, 0.7325], ["O", 0.1427, 0.2784, 0.7863], ["Hf", 0.41, 0.566, 0.727], ["O", 0.8186, 0.1615, 0.5847], ["Hf", 0.51, 0.8795, 0.6199], ["Hf", 0.1618, 0.5781, 0.5432], ["O", 0.2469, 0.3238, 0.6694], ["N", 0.412, 0.4581, 0.8607], ["O", 0.2382, 0.042, 0.7093], ["Hf", 0.1626, 0.1249, 0.8995], ["N", 0.6882, 0.8236, 0.6386], ["O", 0.1556, 0.4748, 0.5966], ["Hf", 0.9702, 0.3102, 0.7544], ["O", 0.7817, 0.7035, 0.5062], ["Mg", 0.0896, 0.0495, 0.6766], ["Hf", 0.0899, 0.576, 0.7601], ["Hf", 0.4188, 0.3541, 0.6464], ["O", 0.5868, 0.6587, 0.9806], ["O", 0.4023, 0.3644, 0.474], ["Mg", 0.2745, 0.3669, 0.818], ["Hf", 0.3258, 0.6238, 0.8503], ["Hf", 0.5088, 0.3, 0.7656], ["O", 0.4271, 0.6288, 0.7925], ["O", 0.9532, 0.3117, 0.8723], ["O", 0.3216, 0.2822, 0.5902], ["O", 0.553, 0.6939, 0.7167], ["O", 0.6687, 0.5025, 0.8772], ["Hf", 0.8938, 0.8553, 0.5301], ["Hf", 0.249, 0.8421, 0.7264], ["Mg", 0.8652, 0.5757, 0.5424], ["Hf", 0.9665, 0.8278, 0.7409], ["O", 0.8663, 0.8496, 0.9783], ["O", 0.0244, 0.7883, 0.882], ["Hf", 0.3116, 0.8384, 0.5478], ["N", 0.883, 0.8683, 0.4629], ["O", 0.4978, 0.9871, 0.871], ["Hf", 0.7747, 0.9785, 0.6196], ["Hf", 0.8265, 0.413, 0.9085], ["O", 0.8613, 0.174, 0.7851], ["Hf", 0.3987, 0.8659, 0.9006], ["O", 0.3942, 0.9114, 0.7634], ["O", 0.2519, 0.7927, 0.868], ["O", 0.2511, 0.031, 0.8419], ["N", 0.7854, 0.5674, 0.9483], ["N", 0.4683, 0.7453, 0.5754], ["Mg", 0.1589, 0.7245, 0.9195], ["Hf", 0.5834, 0.6015, 0.8266], ["Mg", 0.6843, 0.3978, 0.6968], ["O", 0.3907, 0.9747, 0.5794], ["Hf", 0.1003, 0.8971, 0.8372], ["O", 0.6833, 0.3296, 0.6388], ["O", 0.182, 0.5327, 0.8204], ["O", 0.5856, 0.8146, 0.4936], ["O", 0.752, 0.7629, 0.8847], ["Hf", 0.6642, 0.4032, 0.5832], ["N", 0.402, 0.8342, 0.9693], ["N", 0.7677, 0.17, 0.4965], ["N", 0.3845, 0.1616, 0.7557], ["O", 0.8299, 0.4056, 0.5523], ["O", 0.6073, 0.0337, 0.6034], ["O", 0.4335, 0.169, 0.6575], ["Mg", 0.8388, 0.244, 0.6492], ["Hf", 0.8948, 0.2519, 0.5352], ["Mg", 0.072, 0.0527, 0.568], ["O", 0.0289, 0.5156, 0.5], ["O", 0.6466, 0.9785, 0.7903], ["O", 0.0645, 0.2312, 0.5544], ["O", 0.2254, 0.7003, 0.5909], ["N", 0.9419, 0.6583, 0.7306], ["O", 0.7524, 0.9416, 0.5497], ["O", 0.2425, 0.5692, 0.9109], ["Hf", 0.4153, 0.0549, 0.8132], ["O", 0.5346, 0.0477, 0.4939], ["Hf", 0.7165, 0.7267, 0.6922], ["O", 0.5539, 0.5374, 0.4948], ["Mg", 0.1888, 0.5438, 0.6664], ["O", 0.3462, 0.403, 0.7588], ["Mg", 0.0393, 0.4498, 0.8475], ["Hf", 0.598, 0.6756, 0.5336], ["Mg", 0.6283, 0.0916, 0.9011], ["Hf", 0.3243, 0.4066, 0.9155], ["O", 0.9811, 0.7066, 0.5611], ["O", 0.7024, 0.5836, 0.5737], ["Hf", 0.4249, 0.0491, 0.7044], ["O", 0.0237, 0.0606, 0.8639], ["O", 0.4919, 0.4533, 0.5958], ["O", 0.2248, 0.291, 0.882], ["O", 0.6727, 0.0258, 0.9556], ["Hf", 0.1325, 0.303, 0.6117], ["O", 0.8482, 0.352, 0.7088], ["O", 0.7963, 0.8736, 0.7249], ["N", 0.3577, 0.8851, 0.4811], ["O", 0.1597, 0.9047, 0.5723], ["Hf", 0.7521, 0.8766, 0.8317], ["O", 0.0367, 0.7024, 0.9639]]}, "definitions": "The barrier for holes is the channel's valence edge less the insulator's, and that for electrons is the insulator's conduction edge less the channel's. By our own rule, the glass's valence edge passes over one filled level for every 20 anions, which in oxides usually puts it 0.2 to 0.7 eV under the highest, and with nitrogen can put it further. Its conduction edge passes over up to as many empty levels that are spread over fewer than ten atoms.", "run_times": ["r²SCAN and HSE06 on the channel's crystal in our DFT code (8 atoms): 40 s on 16 vCPUs (AMD EPYC).", "melt, quench and vibrations of the glass with PET-MAD, 6 runs (109 atoms): 2,647 to 2,708 s each on 4 vCPUs (AMD EPYC).", "r²SCAN relaxation of the glass in our DFT code, 6 runs (109 atoms): 307 to 962 s each on 16 vCPUs (AMD EPYC, Intel Xeon).", "levels of the glass in our DFT code, once with HSE06 and twice with dielectric-dependent PBE0, 6 runs (109 atoms): 606 to 1,648 s each on 16 vCPUs (AMD EPYC, Intel Xeon).", "melt and quench of the insulator on the channel with PET-MAD, 10 runs (230 atoms): 493 to 1,483 s each on 16 vCPUs (AMD EPYC, Intel Xeon).", "r²SCAN relaxation of the stack in our DFT code, 10 runs (230 atoms): 361 to 1,112 s each on 16 vCPUs (AMD EPYC, Intel Xeon)."]}